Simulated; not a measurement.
{"molecule": "GaMe2I", "what": "The cross section and rate for the ionisation of iododimethylgallium by electrons, with its polarisability, in the gas", "formula": "C2H6GaI", "ligands": {"Me": "methyl"}, "about": "Each species is calculated as one molecule in vacuum, in its lowest form found. Molecules are chosen to fill series, and some have never been made.", "series": ["The ions of MMe2I, in the gas", "The ions of GaIX2, in the gas", "The ions of GaMe2X, in the gas", "The ions of GaMeₙI, in the gas", "The ions of GaMe₃₋ₙIₙ, in the gas"], "method": {"structure": "The lowest form found of the neutral, a singlet, from starts that the learned potential OrbMol-v2 proposed. It was relaxed in ωB97X-D3(BJ), in PySCF.", "cross_section": "The binary-encounter-Bethe (BEB) model of Kim and Rudd (Phys. Rev. A 50, 3954), a formula with no fitted constant, on the binding and kinetic energies of Hartree–Fock orbitals from PySCF 2.15.1. Those are in def2-TZVP. The level with the largest share (93%) of the orbital that ωB97X-D3(BJ)'s ion lacks is moved to ωB97M-V's vertical ionisation energy, as is any that lies above that, and the others keep Hartree–Fock's energies, which are often too deep. The rates depend strongly on those levels, so they're rougher than the peak. It's the total over all the ions that a collision gives, but leaves out excitation followed by autoionisation. Orbitals of like energies are listed together. Atoms beyond Ne have that basis uncontracted, and SBKJC core potentials, after Huo and Kim (Chem. Phys. Lett. 319, 576). Ionisation from those cores is left out.", "on_G₀W₀'s_levels": "The same sum, on ωB97X-D3(BJ)'s orbitals in that basis, with their binding energies from PySCF's G₀W₀ (density-fitted, by analytic continuation), and with no level moved. Each estimates a band of the photoelectron spectrum, without spin–orbit coupling, though beyond about 20 eV a real band often breaks up into satellites. Levels that DFT puts deeper than 40 eV only keep DFT's energies, and are marked so. A level's make-up is Löwdin's, in the free atoms' orbitals.", "dipole_and_polarisability": "ωB97M-V without its VV10 term, in PySCF, with all electrons in x2c-TZVPPall and diffuse functions. The polarisability is the electronic part alone, from the dipole in small static fields."}, "checks_against_measurements": ["On 13 measured peak cross sections of main-group molecules (etchants, CO2 and halides of Si, Ga, Ge and Sn), BEB on Hartree–Fock's levels is off by a mean of 1.54 Å² (20.6%), and it misses the limits that were set beforehand (20% in values, 50% in their differences, and 85% of those with the right sign). Its mean signed error is -9.8%, and its largest is 3.71 Å². Its differences between related molecules are 38% off, and 10 of the 11 that are clearly not zero have the right sign. On those 13, BEB on G₀W₀'s levels is off by 22.7%, and misses the limits too. On 7 more (alcohols, oxides of nitrogen and C2H2), which are too few to judge, the two are off by 12.5% and 20.6%, or 16.1% and 19.5% with a rough value for SiMe4.", "The rates, and the cross sections away from the peak, aren't checked.", "On 240 measured photoelectron bands up to 20 eV, of 50 small closed-shell molecules with no metal (matched in order), G₀W₀ is off by a mean of 0.24 eV (1.6%) and at most 1.0 eV, which passes the limit of 3% that was set beforehand. On 58 measured first bands of closed shells, many with heavy atoms, G₀W₀ is off by a mean of 0.15 eV (1.3%) and at most 0.5 eV, which passes the limit of 3% that was set beforehand. Radicals' aren't checked.", "On 16 measured polarisabilities (of hydrides, halides, three metallocenes and OsO4), ωB97M-V is off by a mean of 0.31 Å³ (3.6%), which passes the limit of 6% that was set beforehand, as do its trends. It had no case like this one, so this counts as unchecked."], "vertical_ionisation_energy_eV": {"ωB97M-V": 9.09, "PBE0-D3(BJ)": 8.94, "r²SCAN-D4": 8.82, "B2GP-PLYP-D3(BJ)": 9.08, "CCSD(T)": 9.15}, "Hartree–Fock_orbitals_[binding_eV,kinetic_eV,electrons]": [[9.6, 17.5, 2, "moved to the ionisation energy"], [9.9, 13.1, 2], [10.7, 22.5, 2], [11.4, 29.6, 2], [15.1, 26.6, 4], [15.2, 24.2, 4], [15.4, 25.5, 2], [23.6, 14.1, 2], [25.5, 36.7, 4], [32.4, 348.9, 10], [123.5, 166.8, 6], [179.5, 88.6, 2], [305.2, 435.9, 4]], "BEB_cross_section_Å²": {"10 eV": 0.225, "12 eV": 1.35, "15 eV": 3.2, "20 eV": 6.65, "30 eV": 10.8, "50 eV": 13.8, "70 eV": 14.1, "100 eV": 13.3, "200 eV": 10.3, "500 eV": 6.01, "1000 eV": 3.68}, "its_peak": {"eV": 64, "Å²": 14.1}, "BEB_rate_coefficient_for_Maxwellian_electrons_m³_per_s": {"kT = 2 eV": {"value": 6.3e-16, "with_the_methods'_highest_and_lowest_ionisation_energies": [6.1e-16, 6.8e-16]}, "kT = 3 eV": {"value": 4.4e-15, "with_the_methods'_highest_and_lowest_ionisation_energies": [4.4e-15, 4.7e-15]}, "kT = 5 eV": {"value": 2.5e-14, "with_the_methods'_highest_and_lowest_ionisation_energies": [2.5e-14, 2.6e-14]}, "kT = 10 eV": {"value": 1.1e-13, "with_the_methods'_highest_and_lowest_ionisation_energies": [1.1e-13, 1.2e-13]}}, "on_G₀W₀'s_levels": {"G₀W₀_levels_[binding_eV,kinetic_eV,electrons,make-up]": [[9.3, 19.7, 2, "84% I 5p"], [9.6, 13.7, 2, "93% I 5p"], [10.3, 24.9, 2, "62% I 5p"], [10.8, 30.2, 2, "61% C 2p"], [14.3, 27.0, 6, "59% C 2p, 37% H 1s"], [14.4, 25.2, 4, "50% C 2p, 20% H 1s"], [20.5, 24.3, 2, "72% I 5s"], [22.3, 44.1, 4, "45% C 2s, 34% H 1s"], [26.4, 345.6, 10, "98% Ga 3d"], [105.6, 165.6, 6, "100% Ga 3p", "DFT's"], [156.5, 87.9, 2, "99% Ga 3s", "DFT's"], [279.4, 435.5, 4, "99% C 1s", "DFT's"]], "BEB_cross_section_Å²": {"10 eV": 0.226, "12 eV": 1.48, "15 eV": 3.54, "20 eV": 7.2, "30 eV": 11.8, "50 eV": 14.9, "70 eV": 15.1, "100 eV": 14.3, "200 eV": 11.1, "500 eV": 6.52, "1000 eV": 4.01}, "its_peak": {"eV": 64, "Å²": 15.2}, "BEB_rate_coefficient_for_Maxwellian_electrons_m³_per_s": {"kT = 2 eV": 6.7e-16, "kT = 3 eV": 4.8e-15, "kT = 5 eV": 2.7e-14, "kT = 10 eV": 1.2e-13}, "agreement": "Its first level, at 9.28 eV, is within 1% of ωB97M-V's vertical ionisation energy without its spin–orbit shift. Its peak is 8% above that on Hartree–Fock's levels, and its rate at kT = 3 eV is 8% above theirs."}, "in_ωB97M-V": {"dipole_moment_D": 2.77, "mean_polarisability_Å³": 13.6}, "atoms_in_ωB97X-D3(BJ)_Å": "Ga 0.000 0.000 0.000; C -1.944 -0.017 -0.212; H -2.379 -0.757 0.464; H -2.196 -0.321 -1.231; H -2.393 0.958 -0.012; C 1.242 1.447 0.434; H 0.730 2.393 0.617; H 1.950 1.577 -0.388; H 1.821 1.177 1.321; I 1.096 -2.213 -0.350", "run_times": ["ωB97X-D3(BJ) relaxations of a neutral species, with its vibrations, and its single points in four functionals and with spin–orbit coupling, and its ions at that structure, its Hartree–Fock orbitals and its dipole in small fields, in PySCF (10 atoms): 1,162 s on 4 vCPUs (AMD EPYC).", "ωB97X-D3(BJ) single points of a neutral and its cation, with the neutral's Hartree–Fock orbitals and G0W0 levels, in PySCF (10 atoms): 80 s on 4 vCPUs (AMD EPYC)."]}